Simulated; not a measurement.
{"formula": "NiC2N2H4S4", "space_group": "P2_1/c", "property": "effective masses", "method": {"name": "r²SCAN+rVV10 without spin–orbit coupling or phonons, as the bare bands' conductivity masses, averaged over each edge's carriers at 300 K", "program": "The DFT code and BoltzTraP2 26.3.1"}, "notes": ["A carrier's mass is the harmonic mean over directions.", "The distance to the next band is the least at one k-point, among the states within 0.1 eV of the edge.", "A density-of-states mass gives the effective density of states at 300 K, and can lie under the conductivity mass where a band isn't parabolic.", "Values are capped at 50 mₑ. A heavier mass is only rough, and the interpolation's noise can make it far too light.", "Coordinates of k are in the reciprocal axes of the conventional cell."], "caution": "Some of these results are doubtful; see the notes after them.", "structure": {"cell": {"a": 8.903, "b": 9.428, "c": 11.218, "beta": 128.76}, "sites": [["Ni", "4e", 0.2153, 0.1058, 0.1727], ["C", "4e", 0.0988, 0.7025, 0.372], ["C", "4e", 0.465, 0.5108, 0.2766], ["N", "4e", 0.2546, 0.7512, 0.895], ["N", "4e", 0.3129, 0.0428, 0.7541], ["H", "4e", 0.2149, 0.1021, 0.6599], ["H", "4e", 0.2655, 0.7447, 0.3103], ["H", "4e", 0.3, 0.0392, 0.8381], ["H", "4e", 0.3513, 0.6892, 0.9874], ["S", "4e", 0.0526, 0.723, 0.4985], ["S", "4e", 0.0844, 0.1116, 0.2857], ["S", "4e", 0.3583, 0.1092, 0.0688], ["S", "4e", 0.4839, 0.5062, 0.8469]], "relaxed_in": "r²SCAN+rVV10", "starting_structure": "a measured one from the Crystallography Open Database"}, "values": {"electron_mass_mₑ": 5.3, "electron_masses_by_direction_mₑ": {"at 10° from [101]": 3.9, "at 7° from [10−1]": 5.2, "along b": 8.8}, "electron_density_of_states_mass_mₑ": 6.4, "effective_density_of_conduction_states_at_300_K_per_cm3": 4e+20, "conduction_bottom_at": "near k = (0.26, 0.02, −0.2)", "distance_to_the_next_conduction_band_eV": 0.0, "hole_mass_mₑ": "over 50", "hole_masses_by_direction_mₑ": {"at 12° from a": 33, "along b": "over 50", "at 12° from the normal to the ab plane": "over 50"}, "hole_density_of_states_mass_mₑ": 22, "effective_density_of_valence_states_at_300_K_per_cm3": 2.5e+21, "valence_top_at": "zone-boundary point k = (0.5, 0.5, 0)", "distance_to_the_next_valence_band_eV": 0.0}, "ground_state": {"method": "r²SCAN+rVV10", "program": "dft", "energy_above_hull_meV_per_atom": 132, "magnetic_order": "none"}, "notes_on_the_results": {"notes": ["Holes, whose edge lies at the zone-boundary point k = (0.5, 0.5, 0): 33.2 mₑ at 12° from a, 68 along b and 73 at 12° from the normal to the ab plane, with a harmonic mean of 51. Their density-of-states mass, with all bands and valleys, is 21.6 mₑ. Two bands meet at the edge, to within 5 meV.", "HSE06 puts the valence top near k = (0.26, 0.02, −0.2), so the holes' masses may differ from these.", "The gap of these bands, 1.54 eV, is well under HSE06's with spin–orbit coupling, 3.21, so their edges may be other states than the real ones, or have other shapes.", "The remaining notes are on the crystal's structure and ground state.", "In our tests on crystals of molecules, so narrow a gap in r²SCAN+rVV10 was typically 40 to 50% narrower than HSE06's."], "on_the_method": {"known_error": "We have no test on crystals of molecules or on bands as narrow as its electrons' and holes', whose masses depend strongly on the functional, and whose real carriers often hop as small polarons."}}, "run_times": {"this_property": ["r²SCAN+rVV10 single point with band energies, 6 runs (52 atoms, 16 k-points): from 13 s (bands at 2 k-points) to 2.4 min (bands at 320 k-points) on 16 vCPUs (Intel Xeon), summing to 6.7 min.", "BoltzTraP2, band interpolation and Boltzmann transport (52 atoms, 16 bands, 324 irreducible k-points): 7 s on 4 vCPUs (AMD EPYC).", "Together these used 1.8 vCPU-hours."]}}